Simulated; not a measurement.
{"formula": "SrNpN3", "space_group": "C2/m", "property": "electric field gradients and quadrupole couplings", "method": {"name": "r²SCAN", "program": "dft", "known_error": "In our tests on 74 crystals, 83 quadrupole couplings of various elements lay typically 10% from the measured ones, and within 25% four times in five, though small ones can be far off."}, "notes": ["The gradients are for atoms at rest. Vzz is the tensor's principal value of largest size. A coupling is the size of eQVzz/h, for the isotope's tabulated quadrupole moment Q (Stone, IAEA, INDC(NDS)-0833, 2021). A site's number counts its element's sites in the structure's order.", "Spin–orbit coupling is left out, which can move the gradients at and beside Np. In our tests it moved some heavy elements' by next to nothing, and Bi's in Bi₂Se₃ by over half.", "The remaining notes are on the crystal's structure and ground state.", "The ground state's two gaps alone don't show whether spin–orbit coupling has inverted the bands.", "With spin–orbit coupling a gap in r²SCAN is usually too narrow, unless the bands are inverted, so it needn't be nearer the real one than the gap without."], "caution": "Some of these results are doubtful; see the notes after them.", "values": {"sites": {"Sr": {"Vzz_1e21_V_per_m2": -2.53, "asymmetry": 0.39, "isotope": "87Sr", "quadrupole_coupling_size_MHz": 18.7, "highest_NQR_line_MHz": 3.07}, "Np1": {"Vzz_1e21_V_per_m2": null}, "Np2": {"Vzz_1e21_V_per_m2": null}, "N1": {"Vzz_1e21_V_per_m2": -0.24, "asymmetry": 0.93, "Vzz_axis": "at 64° to its shortest bond (to Np)", "isotope": "14N", "quadrupole_coupling_size_MHz": 0.119, "highest_NQR_line_MHz": 0.117}, "N2": {"Vzz_1e21_V_per_m2": -0.25, "asymmetry": 0.07, "Vzz_axis": "at 82° to its shortest bond (to Np)", "isotope": "14N", "quadrupole_coupling_size_MHz": 0.122, "highest_NQR_line_MHz": 0.094}}}, "structure": {"cell": {"a": 10.182, "b": 5.916, "c": 5.962, "beta": 124.17}, "sites": [["Sr", "4i", 0.2479, 0, 0.7425], ["Np", "2a", 0, 0, 0], ["Np", "2d", 0, 0.5, 0.5], ["N", "4i", 0.219, 0, 0.1649], ["N", "8j", 0.0292, 0.2645, 0.2956]], "relaxed_in": "r²SCAN", "starting_structure": "a calculated one from the Alexandria database"}, "ground_state": {"method": "r²SCAN", "program": "dft", "energy_above_hull_meV_per_atom": 22, "magnetic_order": "none"}, "notes_on_the_results": {"notes": ["In 10²¹ V/m², Vzz comes out as +111 (asymmetry 0.11) at Np1 and −43.2 (asymmetry 0.05) at Np2. That isn't given as a value, since the f shell may be partly filled, and this calculation can't be relied on for which of its orbitals are filled.", "By Löwdin's projections, N1's p orbital along the axis of Vzz holds 1.30 electrons, and the two across it 1.27 each on average; N2's p orbital along the axis of Vzz holds 1.33 electrons, and the two across it 1.27 each on average. These counts move charge from anions to cations, so they compare only between sites with like neighbours, and to about 0.03 electron. In our tests an imbalance of under 0.2 electron followed the gradient poorly.", "Where the asymmetry is near 1, Vzz's sign and axis say little.", "The remaining notes are on the crystal's structure and ground state.", "In r²SCAN, a gap as narrow as this crystal's is often half the real one, or less."]}, "run_times": {"this_property": ["r²SCAN single point with electric field gradients (10 atoms, 294 k-points): 47 s on 4 vCPUs (Intel Xeon).", "r²SCAN single point (10 atoms, 294 k-points): 49 s on 4 vCPUs (Intel Xeon).", "Together these used 6.4 vCPU-minutes."]}}